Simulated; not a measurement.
{"formula": "Li4PtRhO6", "space_group": "C2", "property": "electric field gradients and quadrupole couplings", "method": {"name": "r²SCAN", "program": "dft", "known_error": "In our tests on 74 crystals, none a known magnet or with a U, 83 quadrupole couplings lay typically 10% from the measured ones, but small ones can be far off, and in four salts with nearly degenerate d orbitals Fe's Mössbauer splittings were mostly 1.6 to 3 times too large."}, "notes": ["The gradients are for atoms at rest. Vzz is the tensor's principal value of largest size. A coupling is the size of eQVzz/h, for the isotope's tabulated quadrupole moment Q (Stone, IAEA, INDC(NDS)-0833, 2021). A site's number counts its element's sites in the structure's order.", "Spin–orbit coupling is left out, which can move the gradients at and beside Pt. In our tests it moved some heavy elements' by next to nothing, and Bi's in Bi₂Se₃ by over half.", "The gradients are those of the magnetic state, whose order, uneven filling of the orbitals or slight distortion can give a site a gradient or an asymmetry that the structure's symmetry forbids. Where it makes a site's atoms differ, the largest is given. An NQR line leaves out the hyperfine field of that order, which would split it.", "The remaining notes are on the crystal's structure and ground state.", "The magnetic orders were compared without spin–orbit coupling, which is strong on Rh, and can change which is lowest.", "r²SCAN can choose the wrong magnetic order, or give one to a crystal that really has none."], "caution": "Some of these results are doubtful; see the notes after them.", "values": {"sites": {"Li1": {"Vzz_1e21_V_per_m2": 0.048, "asymmetry": 0.51, "Vzz_axis": "along c", "isotope": "7Li", "quadrupole_coupling_size_MHz": 0.047, "highest_NQR_line_MHz": 0.024}, "Li2": {"Vzz_1e21_V_per_m2": 0.12, "asymmetry": 0.37, "Vzz_axis": "towards a neighbouring O", "isotope": "7Li", "quadrupole_coupling_size_MHz": 0.116, "highest_NQR_line_MHz": 0.059}, "Li3": {"Vzz_1e21_V_per_m2": -0.143, "asymmetry": 0.13, "Vzz_axis": "at 15° to its shortest bond (to O)", "isotope": "7Li", "quadrupole_coupling_size_MHz": 0.138, "highest_NQR_line_MHz": 0.069}, "Li4": {"Vzz_1e21_V_per_m2": 0.036, "asymmetry": 0.73, "Vzz_axis": "along b", "isotope": "7Li", "quadrupole_coupling_size_MHz": 0.035, "highest_NQR_line_MHz": 0.019}, "Pt": {"Vzz_1e21_V_per_m2": null}, "Rh": {"Vzz_1e21_V_per_m2": -18.1, "asymmetry": 0.02}, "O1": {"Vzz_1e21_V_per_m2": -12.2, "asymmetry": 0.48, "isotope": "17O", "quadrupole_coupling_size_MHz": 7.54, "highest_NQR_line_MHz": 2.17}, "O2": {"Vzz_1e21_V_per_m2": -12.0, "asymmetry": 0.52, "isotope": "17O", "quadrupole_coupling_size_MHz": 7.45, "highest_NQR_line_MHz": 2.13}, "O3": {"Vzz_1e21_V_per_m2": -7.57, "asymmetry": 0.84, "isotope": "17O", "quadrupole_coupling_size_MHz": 4.69, "highest_NQR_line_MHz": 1.27}}}, "structure": {"cell": {"a": 5.189, "b": 8.804, "c": 5.091, "beta": 110.08}, "sites": [["Li", "2a", 0, 0, 0], ["Li", "2a", 0, 0.3181, 0], ["Li", "2a", 0, 0.647, 0], ["Li", "2b", 0, 0.1508, 0.5], ["Pt", "2b", 0, 0.8211, 0.5], ["Rh", "2b", 0, 0.4867, 0.5], ["O", "4c", 0.2363, 0.6534, 0.7397], ["O", "4c", 0.2492, 0.4816, 0.2642], ["O", "4c", 0.2492, 0.8313, 0.2715]], "relaxed_in": "r²SCAN", "starting_structure": "a calculated one from the Open Quantum Materials Database"}, "ground_state": {"method": "r²SCAN", "program": "dft", "energy_above_hull_meV_per_atom": 9, "magnetic_order": "antiferromagnetic"}, "notes_on_the_results": {"notes": ["In 10²¹ V/m², Vzz comes out as −3.61 (asymmetry 0.39) at Pt. That isn't given as a value, since it's what is left of large parts that cancel, on which our codes have disagreed.", "Where the asymmetry is near 1, Vzz's sign and axis say little.", "The remaining notes are on the crystal's structure and ground state.", "Without a U, the gap in r²SCAN of a compound with moments on an open d shell can be several times too narrow."]}, "run_times": {"this_property": ["r²SCAN single point with electric field gradients (24 atoms, 196 k-points, spin-polarised): 78 s on 16 vCPUs (Intel Xeon)."]}}